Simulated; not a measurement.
{"formula": "ScPtP", "space_group": "P2_1/m", "property": "Bader charges", "method": {"name": "r²SCAN, with Bader's analysis of the density", "program": "our DFT code", "known_error": "In our tests on over 100 crystals, our DFT code's and VASP's mean charges of an element differed by 0.01 e in the median, and by about 0.3 e at most, in perchlorates, where our DFT code's match a calculation with all the electrons."}, "notes": ["Sites are numbered by element in the order of the structure's list, and are given only where an element's atoms differ by 0.05 e or more.", "A Bader charge is not an oxidation state: in a salt it's usually smaller, and in an alloy it also counts how the atoms share the space.", "Our own script averages the atoms' charges, and gives any maximum of the density on a bond between two like atoms of a non-metal or metalloid to those atoms.", "Electrons between the atoms, as in an electride, count as an atom's unless the density has a maximum there.", "The values leave out spin–orbit coupling."], "caution": "The crystal's structure or ground state is in some doubt; see the notes after the results.", "structure": {"cell": {"a": 6.542, "b": 3.876, "c": 11.172, "beta": 90.2}, "sites": [["Sc", "2e", 0.0305, 0.25, 0.2105], ["Sc", "2e", 0.5325, 0.25, 0.1192], ["Sc", "2e", 0.6562, 0.25, 0.4194], ["Pt", "2e", 0.0126, 0.25, 0.595], ["Pt", "2e", 0.1553, 0.25, 0.9573], ["Pt", "2e", 0.6257, 0.25, 0.7079], ["P", "2e", 0.251, 0.25, 0.4177], ["P", "2e", 0.2646, 0.25, 0.7509], ["P", "2e", 0.7501, 0.25, 0.9153]], "relaxed_in": "r²SCAN", "starting_structure": "a calculated one from the Alexandria database"}, "values": {"mean_charges_e": {"Sc": 1.63, "Pt": -0.8, "P": -0.83}, "charges_of_unlike_sites_e": {"Pt1": -0.71, "Pt2": -0.84, "Pt3": -0.85, "P1": -0.74, "P2": -0.87, "P3": -0.86}, "mean_basin_volumes_Å3": {"Sc": 10.2, "Pt": 19.8, "P": 17.2}}, "ground_state": {"method": "r²SCAN", "program": "our DFT code", "energy_above_hull_meV_per_atom": 8, "magnetic_order": "none"}, "notes_on_the_results": {"notes": ["The remaining notes are on the crystal's structure and ground state.", "The crystal lies 8 meV per atom above another structure of this formula, one from the Materials Project in space group Pnma."]}, "run_times": {"this_property": ["Our DFT code, r²SCAN single point with Bader charges (18 atoms, 324 k-points): 12 s on 16 vCPUs (AMD EPYC)."]}}